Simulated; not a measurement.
{"formula": "Ni3PaO6", "space_group": "R3", "property": "effective masses", "method": {"name": "r²SCAN+U without spin–orbit coupling or phonons, as the bare bands' conductivity masses, averaged over each edge's carriers at 300 K", "program": "The DFT code and BoltzTraP2 26.3.1"}, "notes": ["A carrier's mass is the harmonic mean over directions.", "The distance to the next band is the least at one k-point, among the states within 0.1 eV of the edge.", "The masses are averaged over magnetic domains.", "The moments are held in their order, which a real crystal may have lost at 300 K. Another order, even of nearly the same energy, can halve or double a heavy mass.", "These masses can depend strongly on the U, and with the same U two codes differed by a quarter in one of our tests. Real carriers in such a crystal may hop as small polarons, which are left out.", "In reality an actinide's 5f bands are much changed by spin–orbit coupling and by correlation, which are left out, so the figures for any edge that is made of them are only a rough guide.", "The remaining notes are on the crystal's structure and ground state.", "Few compounds of Pa have been made, so a missing competing phase is likelier than usual.", "In our tests on oxides of divalent Mn or Ni, the gap in r²SCAN with a U was mostly too narrow, by up to 1.8 eV.", "r²SCAN+U can choose the wrong magnetic order, or give one to a crystal that really has none."], "caution": "Some of these results are doubtful; see the notes after them.", "structure": {"cell": {"a": 5.223, "c": 13.96}, "sites": [["Ni", "3a", 0, 0, 0], ["Ni", "3a", 0, 0, 0.2015], ["Ni", "3a", 0, 0, 0.5067], ["Pa", "3a", 0, 0, 0.7125], ["O", "9b", 0.0131, 0.706, 0.5985], ["O", "9b", 0.014, 0.3919, 0.7685]], "relaxed_in": "r²SCAN+U (U = 2.4 eV on Ni)", "starting_structure": "a calculated one from the Alexandria database"}, "values": {"electron_mass_mₑ": 1.5, "electron_masses_by_direction_mₑ": {"in the ab plane": 2.3, "along c": 0.91}, "electron_density_of_states_mass_mₑ": 3.0, "effective_density_of_conduction_states_at_300_K_per_cm3": 1.3e+20, "distance_to_the_next_conduction_band_of_its_spin_eV": 2.06, "hole_mass_mₑ": 3.2, "hole_masses_by_direction_mₑ": {"in the ab plane": 3.1, "along c": 3.2}, "hole_density_of_states_mass_mₑ": 3.6, "effective_density_of_valence_states_at_300_K_per_cm3": 1.7e+20, "distance_to_the_next_valence_band_of_its_spin_eV": 0.29}, "ground_state": {"method": "r²SCAN+U", "program": "dft", "energy_above_hull_meV_per_atom": 118, "magnetic_order": "antiferromagnetic"}, "notes_on_the_results": {"notes": ["The gap of these bands, 0.34 eV, is well under HSE06's, 1.49, but HSE06 can overstate the gaps of such compounds, so either may be the nearer.", "The real crystal may be a metal, without these band edges.", "The magnetic cell is twice as large as the crystal's primitive cell. That folds the bands, so the next band can be the same one, brought from another wavevector.", "The remaining notes are on the crystal's structure and ground state.", "In its magnetic order, a distortion strains the crystal by up to 2.8% and shifts atoms by up to 0.08 Å, which is averaged out in the structure that is given."], "on_the_method": {"known_error": "We have no test on magnets or on bands as narrow as its holes', whose masses depend strongly on the functional and the U, and whose real carriers often hop as small polarons."}}, "run_times": {"this_property": ["r²SCAN+U single point with band energies, 5 runs (20 atoms, 500 k-points, spin-polarised): from 4.6 min (bands at 122 k-points) to 14 min (bands at 320 k-points) on 16 vCPUs, summing to 38 min.", "BoltzTraP2, band interpolation and Boltzmann transport (20 atoms, 8 bands, 640 irreducible k-points): 15 s on 4 vCPUs (AMD EPYC).", "Together these used 10 vCPU-hours."]}}